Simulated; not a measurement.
{"material": "amorphous Al₇₆La₂₄ oxide", "family": "amorphous high-κ oxides", "design": {"base": "Al", "second": "La", "second_percent": 24, "third": null, "third_percent": 0, "fourth": null, "fourth_percent": 0, "nitrogen": 0}, "nominal_atomic_percent": {"Al": 30.4, "La": 9.6, "O": 60.0}, "method": "One cell of this glass, which learned potentials quenched from the melt and DFT then relaxed. One cell's values scatter about the glass's. Springs kept the hot anions from pairing. So fast a quench leaves more disorder than a real glass has, and the composition may really crystallise or unmix. VASP then calculated the cells in r²SCAN+rVV10 at one k-point, without spin. A cell counts as relaxed if no force is over 0.15 eV/Å. A learned potential proposes how the ions follow a strain or a field, and directions in which it slides are pinned. That can leave one cell's modulus a fifth too high. The moduli are Voigt's averages, an upper bound. Neighbours are counted within 1.32 times the cation's usual distance to its three nearest anions, and their means are over the cations. The mean bond length averages each kind of bond's median. The formation energy is from the elements' crystals and molecules, whose runs had their own cutoff and k-meshes, with no correction. The electrons' responses are plain r²SCAN's. The spectrum is of independent electrons on a finer mesh, with the empty bands raised by HSE06's shift. Tauc's line is fitted where α is 30,000 to 200,000 per cm, and no gap is given where it ends well below the cells' lowest transitions. The index is at 633 nm, from ε∞ in a finite field, with that spectrum's dispersion.", "check_against_measurements": {"summary": "Against measurements on dense films and bulk glasses of oxides and oxynitrides, this method's mean error, and its root-mean-square error in a change, were: density 1% low and 5% (45 cases); Young's modulus 18% low and 21% (29 cases); index 1% high and 3% (34 cases); dielectric constant κ 3% low and 37% (76 cases); Tauc gap 13% low and 23% (31 cases, and 1 with no value). Over amorphous materials of all sorts, they were 1% high and 2% for 50 bond lengths, and 1% high and 13% for 53 coordination numbers. No formation energy or thermal conductivity was compared.", "properties": {"density": {"bar": "met", "least_change_taken_as_resolved": "12%"}, "Young's modulus": {"bar": "missed, with an error in a change of 21% (23% among films), against a bar of 11% and 64% for predicting no change", "least_change_taken_as_resolved": "26%"}, "refractive index": {"bar": "missed, with an error in a change of 4.1% among films, against a bar of 3.5% and 19% for predicting no change", "least_change_taken_as_resolved": "7%"}, "dielectric constant κ": {"bar": "missed, with an error in a change of 37% (45% among films), against a bar of 15% and 90% for predicting no change", "least_change_taken_as_resolved": "57%"}, "Tauc gap": {"bar": "missed, with an error in a change of 23%, against a bar of 9% and 39% for predicting no change", "least_change_taken_as_resolved": "26%"}, "mean bond length": {"bar": "missed, with an error in a change of 2.7% among films, against a bar of 2% and 22% for predicting no change", "least_change_taken_as_resolved": "4%"}, "mean coordination number": {"bar": "missed, with an error in a change of 13% (15% among films), against a bar of 10% and 69% for predicting no change", "least_change_taken_as_resolved": "17%"}}}, "atoms_in_the_cell": {"Al": 31, "La": 9, "O": 60}, "density_g_per_cm3": 3.958, "youngs_modulus_gpa": 103.476, "mean_coordination": 4.95, "mean_bond_length_angstrom": 2.036, "formation_energy_ev_per_atom": -3.351, "static_dielectric_constant": 11.787, "refractive_index": 1.757, "tauc_gap_ev": 6.252, "bulk_modulus_gpa": 86.422, "shear_modulus_gpa": 39.785, "electronic_dielectric_constant": 3.031, "hse06_gap_between_levels_at_gamma_ev": 5.46, "failures": [], "structure_from_the_learned_potential": {"cubic_cell_side_angstrom": 10.838, "positions_angstrom": {"Al": [[6.053, 5.765, 8.788], [9.829, 2.101, 9.452], [10.677, 6.635, 10.505], [7.344, 6.949, 0.686], [3.572, 4.646, 8.415], [3.807, 1.518, 4.342], [8.011, 1.894, 2.566], [3.329, 2.842, 0.622], [9.283, 1.567, 6.305], [1.355, 4.311, 9.911], [4.205, 6.512, 0.131], [9.943, 10.44, 8.657], [1.811, 7.458, 1.583], [0.653, 6.235, 7.453], [1.329, 1.147, 10.28], [2.644, 4.224, 5.805], [0.671, 8.712, 6.565], [8.712, 7.484, 8.837], [4.244, 8.932, 1.76], [5.453, 1.256, 1.606], [5.525, 5.156, 5.959], [6.599, 7.287, 3.65], [7.998, 10.466, 4.725], [6.482, 2.092, 5.423], [6.651, 7.785, 6.444], [7.156, 10.101, 7.808], [1.677, 9.757, 3.512], [6.712, 9.769, 1.986], [10.653, 4.252, 4.916], [4.949, 10.332, 6.473], [2.002, 5.076, 2.731]], "La": [[3.183, 9.138, 8.761], [9.338, 4.654, 1.977], [1.79, 1.296, 7.017], [9.813, 7.496, 4.196], [9.633, 9.5, 0.902], [0.912, 1.826, 2.975], [6.512, 2.12, 9.12], [5.292, 4.439, 2.753], [3.273, 7.385, 5.189]], "O": [[2.99, 6.149, 1.4], [7.547, 1.319, 4.199], [9.383, 5.289, 4.359], [1.922, 7.611, 7.222], [2.978, 3.692, 2.093], [7.636, 8.408, 7.759], [4.984, 2.319, 0.337], [10.176, 6.405, 8.798], [5.569, 8.486, 2.867], [5.471, 6.239, 4.51], [10.491, 0.487, 10.223], [3.925, 8.264, 0.188], [1.745, 5.402, 8.619], [2.583, 2.64, 4.926], [9.215, 6.872, 0.612], [0.507, 9.965, 7.703], [2.939, 5.258, 4.242], [0.944, 4.99, 6.085], [7.584, 7.81, 4.989], [0.585, 4.088, 3.286], [6.491, 6.12, 7.078], [5.845, 3.685, 5.132], [0.887, 7.966, 0.205], [7.618, 2.095, 6.76], [10.361, 2.584, 5.347], [3.066, 3.941, 10.131], [0.328, 10.186, 2.538], [9.43, 10.75, 5.654], [4.972, 1.107, 5.62], [6.799, 10.195, 6.026], [2.683, 0.265, 3.876], [4.993, 10.442, 1.518], [5.497, 10.563, 8.208], [5.734, 6.028, 0.8], [7.303, 3.466, 2.304], [4.902, 1.991, 3.072], [2.728, 8.643, 2.602], [1.164, 8.832, 4.888], [2.416, 0.422, 9.184], [3.18, 10.247, 6.696], [5.463, 4.117, 8.508], [7.29, 8.74, 0.706], [2.846, 3.29, 7.415], [10.346, 7.393, 6.449], [8.092, 9.651, 3.157], [2.148, 1.543, 0.886], [0.636, 2.73, 9.705], [0.409, 5.09, 0.299], [7.382, 6.547, 9.656], [0.866, 6.617, 2.792], [10.186, 1.447, 7.839], [8.427, 2.925, 9.922], [9.66, 2.16, 2.146], [7.601, 6.483, 2.489], [3.877, 5.373, 6.605], [4.364, 6.274, 9.215], [9.56, 8.882, 9.485], [5.007, 8.445, 6.406], [8.224, 0.182, 8.766], [7.159, 0.718, 1.541]]}}, "structure_relaxed_by_dft": {"cubic_cell_side_angstrom": 10.852, "positions_angstrom": {"Al": [[6.047, 5.785, 8.796], [9.843, 2.096, 9.467], [10.691, 6.641, 10.523], [7.351, 6.961, 0.678], [3.569, 4.652, 8.429], [3.808, 1.521, 4.347], [8.017, 1.895, 2.564], [3.334, 2.846, 0.621], [9.301, 1.579, 6.323], [1.354, 4.317, 9.928], [4.203, 6.531, 0.136], [9.964, 10.451, 8.664], [1.822, 7.478, 1.587], [0.653, 6.241, 7.472], [1.33, 1.155, 10.289], [2.652, 4.23, 5.812], [0.681, 8.726, 6.581], [8.721, 7.493, 8.842], [4.253, 8.943, 1.782], [5.46, 1.255, 1.606], [5.529, 5.164, 5.957], [6.62, 7.29, 3.65], [8.008, 10.479, 4.731], [6.491, 2.092, 5.423], [6.666, 7.794, 6.446], [7.174, 10.118, 7.813], [1.675, 9.763, 3.522], [6.726, 9.782, 1.989], [10.675, 4.251, 4.923], [4.961, 10.344, 6.478], [2.008, 5.09, 2.734]], "La": [[3.175, 9.163, 8.777], [9.343, 4.67, 1.984], [1.798, 1.303, 7.012], [9.835, 7.486, 4.221], [9.645, 9.503, 0.891], [0.917, 1.84, 2.963], [6.525, 2.145, 9.14], [5.289, 4.449, 2.756], [3.274, 7.388, 5.205]], "O": [[2.988, 6.155, 1.404], [7.547, 1.316, 4.193], [9.397, 5.282, 4.362], [1.926, 7.62, 7.243], [2.978, 3.701, 2.091], [7.645, 8.42, 7.766], [4.988, 2.316, 0.335], [10.185, 6.405, 8.816], [5.592, 8.492, 2.87], [5.487, 6.242, 4.506], [10.511, 0.482, 10.231], [3.899, 8.281, 0.21], [1.748, 5.401, 8.629], [2.593, 2.652, 4.928], [9.224, 6.884, 0.605], [0.524, 9.978, 7.721], [2.954, 5.267, 4.248], [0.95, 5.009, 6.088], [7.601, 7.818, 4.991], [0.595, 4.102, 3.295], [6.487, 6.13, 7.083], [5.84, 3.683, 5.142], [0.885, 7.974, 0.211], [7.632, 2.101, 6.759], [10.395, 2.583, 5.365], [3.067, 3.943, 10.144], [0.331, 10.166, 2.528], [9.435, 10.776, 5.671], [4.982, 1.096, 5.609], [6.813, 10.203, 6.033], [2.652, 0.276, 3.905], [5.0, 10.454, 1.539], [5.513, 10.576, 8.212], [5.735, 6.052, 0.805], [7.299, 3.464, 2.292], [4.889, 1.988, 3.065], [2.743, 8.645, 2.637], [1.166, 8.838, 4.9], [2.421, 0.433, 9.193], [3.189, 10.255, 6.701], [5.454, 4.133, 8.535], [7.297, 8.752, 0.702], [2.846, 3.296, 7.423], [10.367, 7.404, 6.473], [8.107, 9.665, 3.16], [2.151, 1.546, 0.884], [0.631, 2.736, 9.727], [0.413, 5.099, 0.307], [7.384, 6.56, 9.662], [0.867, 6.631, 2.793], [10.21, 1.452, 7.852], [8.44, 2.923, 9.937], [9.67, 2.173, 2.158], [7.617, 6.485, 2.483], [3.883, 5.374, 6.616], [4.357, 6.293, 9.231], [9.585, 8.887, 9.481], [5.019, 8.456, 6.39], [8.249, 0.184, 8.77], [7.169, 0.716, 1.541]]}}, "run_times": ["melt and quench on the learned potential PET-MAD-S 1.6 (with VASP's single points, to correct its pressure), 5 runs (100 atoms): 2,953 to 6,976 s each on 4 vCPUs (AMD EPYC, Intel Xeon).", "r²SCAN+rVV10 relaxation in VASP, 6 runs (100 atoms): 258 to 905 s each on 16 vCPUs (AMD EPYC, Intel Xeon).", "r²SCAN response to a field in VASP, 4 runs (100 atoms): 835 to 1,955 s each on 16 vCPUs (AMD EPYC, Intel Xeon).", "r²SCAN+rVV10 force constants in VASP, 4 runs (100 atoms): 545 to 997 s each on 16 vCPUs (AMD EPYC, Intel Xeon).", "r²SCAN+rVV10 elastic constants in VASP, 6 runs (100 atoms): 880 to 1,520 s each on 16 vCPUs (AMD EPYC, Intel Xeon).", "HSE06 levels in VASP, 4 runs (100 atoms): 129 to 681 s each on 16 vCPUs (AMD EPYC, Intel Xeon).", "r²SCAN optical spectrum in VASP, 4 runs (100 atoms): 625 to 1,635 s each on 16 vCPUs (AMD EPYC, Intel Xeon).", "melt and quench on the learned potential PET-MAD-S 1.6 (100 atoms): 7,031 s on 4 vCPUs (AMD EPYC)."]}